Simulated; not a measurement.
{"formula": "RbHg2InF8", "space_group": "P-1", "property": "band gap", "method": {"name": "HSE06, without phonons or spin–orbit coupling, but for the values that name the coupling", "program": "dft", "known_error": "In our tests on 31 oxides and halides of Zn, Cd, Ga, In, Ge, Sn or Sb, HSE06's gap was nearly always narrower than the measured one, by 0.55 eV on average."}, "notes": ["The change that spin–orbit coupling makes to the gap is from HSE06 made self-consistent with it.", "Coordinates of k are in the reciprocal axes of the conventional cell."], "values": {"band_gap_eV": 3.92, "gap_type": "indirect", "valence_top_at": "zone-boundary point k = (0.5, 0, 0.5)", "conduction_bottom_at": "Γ", "least_direct_gap_eV": 4.24, "least_direct_gap_at": "Γ", "band_gap_with_spin_orbit_eV": 3.84, "least_direct_gap_with_spin_orbit_eV": 4.16}, "structure": {"cell": {"a": 4.693, "b": 5.609, "c": 7.847, "alpha": 80.11, "beta": 85.06, "gamma": 88.77}, "sites": [["Rb", "1a", 0, 0, 0], ["Hg", "2i", 0.4456, 0.4652, 0.2444], ["In", "1b", 0, 0, 0.5], ["F", "2i", 0.0852, 0.7378, 0.716], ["F", "2i", 0.153, 0.7911, 0.3229], ["F", "2i", 0.3723, 0.2222, 0.4809], ["F", "2i", 0.4757, 0.2738, 0.9784]], "relaxed_in": "r²SCAN", "starting_structure": "a calculated one from the Alexandria database"}, "ground_state": {"method": "r²SCAN", "program": "dft", "energy_above_hull_meV_per_atom": 64, "band_gap_eV": 2.65, "band_gap_with_spin_orbit_eV": 2.56, "magnetic_order": "none"}, "run_times": {"this_property": ["HSE06 single point with band energies (12 atoms, 60 k-points, bands at 5 k-points): 34 s on 16 vCPUs (Intel Xeon).", "HSE06 single point (12 atoms, 18 k-points): 6 s on 16 vCPUs (Intel Xeon).", "HSE06+SOC single point (12 atoms, 18 k-points): 22 s on 16 vCPUs (AMD EPYC).", "Together these used 17 vCPU-minutes."]}}